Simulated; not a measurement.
{"title": "Diffusion of Zr through NiAl, by Ni vacancies", "series": ["Guests in NiAl, on the Ni site", "Zr in intermetallic compounds, on a host atom's site"], "method": "Plane-wave PAW DFT in our DFT code, in a neutral periodic cell of the ideal crystal, of fixed size, at 0 K, with no zero-point energy or spin–orbit coupling. The learned potential PET-OMat-S 1.0 proposed starting structures, and gives none of the values. r²SCAN relaxed them with quicker settings: a 2×2×2 k-mesh, a smearing of 0.2 eV, coarser grids, larger cores for a host's late metals, and plane waves that fade out around 390 eV. r²SCAN's energies are single points at those structures, on a 6×6×6 mesh (interpolated from a coarser one) with that cutoff at 510 eV and a search for lower electronic and magnetic states, and are extrapolated from a smearing of 0.1 eV to none. PBEsol, RPBE and optB86b-vdW gave single points on the coarse mesh, with spin only where r²SCAN has moments and with those structures stretched to each one's own lattice, and take r²SCAN's correction for the mesh.", "search": "The potential found 8 forms and tried 53 paths between them. r²SCAN then made 8 relaxations, screened the saddles that could matter by single points, and made 5 climbing-image elastic bands, from bent starts. No saddle's vibrations were calculated. The search allows one vacancy, within 5.2 Å of the guest, and at most one host atom on a wrong site, so it leaves out clusters of vacancies. This is diffusion through the perfect lattice, while in a real film grain boundaries are often much faster.", "definitions": "The migration barrier is the highest saddle of the lowest path found on which the guest can travel without end, over the defect's lowest form. The pair has to travel as a whole, so the vacancy must also get round the guest, or leave it and come back. A binding energy is positive where the two attract. The activation energies are the highest saddle over the lone guest on its site, with and without the cost of making the vacancy, and hold at low temperature while few guests are paired. But where a vacancy costs less than the binding energy, most guests on these sites are paired in equilibrium, so the one with equilibrium vacancies counts from the pair, and equals the migration barrier. Clusters aren't allowed for. A guest that prefers another sort of site has to pay that difference too. A removed host atom goes to a reservoir at either of two limits. Each is where the host meets that pure element (face-centred cubic Ni; face-centred cubic Al) or, if that comes first, where the other element's vacancies cost nothing. Each method has its own limits, which are named as in r²SCAN. These are outer bounds, which ignore antisites, the host's other compounds and any that the guest would form. A relaxation volume is by how much the defect would swell a free crystal, and directions are on the conventional cell's three axes.", "known_errors": "Against measurements, the main method's activation energies with equilibrium vacancies, taken at a pure element's chemical potential or midway between the two and not at these records' narrower limits, were 51% off on average (2.25 eV, and at worst 101% too high, for Mo in MoSi₂) for 10 cases in TiC, ZrC, NbC, NiAl, MoSi₂, TiSi₂, CoSi₂ and TiN, and 9 were too high. That misses our mark for the values. The other functionals erred alike. The cell's size and the search's limits explain a part. The rest, which wasn't tested, is probably that real samples are off stoichiometry, and diffuse by clusters of defects or along boundaries. So diffusion in a real film may be many decades faster. The barrier wasn't checked apart from the other terms. In tests, a final mesh 1.6 times as dense moved 9 barriers by 0.01 eV on average (0.4% of their size, and 0.03 eV at most), and 21 vacancies' formation energies by 0.03 eV on average (1.4% of their size, and 0.13 eV at most). Cells of twice the size moved 14 barriers by 0.09 eV on average (3.0% of their size, and 0.39 eV at most), and 12 vacancies' formation energies by 0.07 eV on average (2.3% of their size, and 0.29 eV at most). VASP in our DFT code's place moved 7 barriers by 0.01 eV on average (0.3% of their size, and 0.02 eV at most), and 4 vacancies' formation energies by 0.01 eV on average (0.3% of their size, and 0.02 eV at most). The search can miss a lower path or form. Of 53 routes that a test searched again, twice as hard and with other potentials, 4 ended with a saddle or a resting form over 0.1 eV lower, and 2 with one that much higher, by up to 23% of the barrier. Binding energies are less sure in proportion. The denser mesh moved 7 of them by 0.03 eV on average (9% of their size, and 0.06 eV at most), and the larger cells moved 10 by 0.04 eV (10%, and 0.14 eV at most).", "doubts": ["Some of these results are doubtful; see the notes after them."], "host": {"name": "NiAl", "structure": "CsCl type", "space_group": "Pm-3m (221)", "r²SCAN lattice constants, Å": [2.864, 2.864, 2.864], "r²SCAN bulk modulus, GPa": 176, "supercell": "108 sites, at least 12.15 Å from their images", "formation energy, eV per atom": {"r²SCAN": -0.67, "PBEsol": -0.67, "RPBE": -0.64, "optB86b-vdW": -0.66}, "r²SCAN mean Bader charges, e": {"Ni": -1.94, "Al": 1.94}, "r²SCAN chemical potentials, in eV from the pure elements'": {"Ni-rich": {"Ni": 0.0, "Al": -1.35}, "Al-rich (where Ni vacancies cost nothing)": {"Ni": -1.06, "Al": -0.29}}}, "values": {"migration barrier, eV": {"r²SCAN": 2.72, "PBEsol": 2.57, "RPBE": 2.36, "optB86b-vdW": 2.43}, "vacancy's formation energy, eV": {"against pure Ni": {"r²SCAN": 1.06, "PBEsol": 1.12, "RPBE": 1.04, "optB86b-vdW": 1.06}, "Ni-rich": {"r²SCAN": 1.06, "PBEsol": 1.12, "RPBE": 1.04, "optB86b-vdW": 1.06}, "Al-rich (where Ni vacancies cost nothing)": {"r²SCAN": 0.0, "PBEsol": 0.0, "RPBE": 0.0, "optB86b-vdW": 0.0}}, "activation energy with equilibrium vacancies, eV": {"Ni-rich": {"r²SCAN": 3.38, "PBEsol": 3.4, "RPBE": 3.16, "optB86b-vdW": 3.24}, "Al-rich (where Ni vacancies cost nothing)": {"r²SCAN": 2.72, "PBEsol": 2.57, "RPBE": 2.36, "optB86b-vdW": 2.43}}, "r²SCAN binding energy of a pair 4.96 Å apart, partly with the quicker settings, eV": 0.18, "the path's highest hop that moves the guest": {"in which": "an atom of Al moves 2.38 Å and the guest moves 2.27 Å", "its top over the lowest pair, eV": {"r²SCAN": 0.97, "PBEsol": 0.94, "RPBE": 0.87, "optB86b-vdW": 0.91}}, "directions": "That barrier is for travel in all three dimensions."}, "rates": {"about": "Each is log₁₀ of a rate in s⁻¹, as ν exp(−E/kT) with that functional's energy. ν is 5 THz, the frequency in a sine-shaped well of the limiting hop's r²SCAN height, length and mass. That leaves out the entropy and the number of equivalent hops, which can add two or more decades, and an error of 0.1 eV is 0.75 decades at 400 °C.", "one pair's passages over the highest saddle": {"100 °C": {"r²SCAN": -24.0, "PBEsol": -22.0, "RPBE": -19.2, "optB86b-vdW": -20.1}, "400 °C": {"r²SCAN": -7.6, "PBEsol": -6.5, "RPBE": -5.0, "optB86b-vdW": -5.5}, "800 °C": {"r²SCAN": -0.1, "PBEsol": 0.6, "RPBE": 1.6, "optB86b-vdW": 1.3}}}, "the lowest form, in r²SCAN": {"form": "The guest is on a site of Al, 0.22 Å from its centre. Empty or shared site: Ni (2.3 Å from the guest). An atom of Al (2.7 Å from the guest) stands on a site of Ni.", "guest's nearest atoms' distances, Å": {"Ni": [2.53, 2.53, 2.53, 2.61, 2.61, 2.61], "Al": [2.74, 2.84, 2.84, 2.84, 3.06, 3.06, 3.06]}, "guest's Bader charge, e": 1.42, "guest's Bader volume, Å³": 13.1, "guest's moment, μB": 0.0, "relaxation volume, Å³": 13.2, "atoms around the guest (x y z from it, Å)": "Ni 1.37 -1.37 1.63; Ni -1.63 -1.37 -1.37; Ni 1.37 1.63 -1.37; Ni -1.60 -1.29 1.60; Ni 1.29 1.60 1.60; Ni -1.60 1.60 -1.30; Al -1.59 1.58 1.58; Al 2.83 0.15 0.15; Al -0.15 0.15 -2.83; Al -0.15 -2.83 0.15; Al -0.07 0.07 3.05; Al -0.07 3.06 0.07; Al -3.06 0.07 0.07"}, "the highest saddle, in r²SCAN": {"on a hop in which": "an atom of Ni moves 3.02 Å", "that atom's nearest atoms' distances, Å": {"Al": [2.11, 2.31], "Zr": [2.39]}, "guest's nearest atoms' distances, Å": {"Ni": [2.39, 2.59, 2.6, 2.62, 2.62, 2.65], "Al": [2.74, 2.85, 2.85, 2.88, 2.97]}, "guest's moment, μB": 0.0, "relaxation volume, Å³": 19.2, "atoms around the guest (x y z from it, Å)": "Ni -1.68 -0.05 -1.69; Ni -1.30 1.44 1.73; Ni 1.73 1.44 -1.30; Ni -1.22 -1.55 1.72; Ni 1.73 -1.55 -1.22; Ni 1.62 1.35 1.61; Al 1.61 -1.53 1.60; Al 0.33 -0.08 -2.82; Al -2.83 -0.08 0.33; Al 0.20 2.86 0.20; Al 0.10 -2.97 0.10; Al 0.12 0.01 3.11; Al 3.11 0.01 0.12"}, "path": {"about": "Energies here are r²SCAN's with the quicker settings, over form A, which is the lowest with the final ones. These hops can be repeated without end, and each round advances the guest by 2.03 Å along [1 1 0] on average.", "forms": {"A": {"energy, eV": 0.0, "form": "The guest is on a site of Al, 0.22 Å from its centre. Empty or shared site: Ni (2.3 Å from the guest). An atom of Al (2.7 Å from the guest) stands on a site of Ni."}, "B": {"energy, eV": 0.02, "form": "The guest is on a site of Al, 0.18 Å from its centre. Empty or shared site: Ni (2.3 Å from the guest). An atom of Al (2.7 Å from the guest) stands on a site of Ni."}, "C": {"energy, eV": 0.13, "form": "The guest is on a site of Ni, 0.04 Å from its centre. Empty site: Ni (4.0 Å from the guest)."}}, "hops": [{"from": "A", "to": "B", "in which": "an atom of Ni moves 3.02 Å", "top, eV": 2.74}, {"from": "B", "to": "C", "in which": "an atom of Al moves 2.38 Å and the guest moves 2.27 Å", "top, eV": 0.97}, {"from": "C", "to": "B", "in which": "an atom of Al moves 2.38 Å and the guest moves 2.27 Å", "top, eV": 0.97}, {"from": "B", "to": "B", "in which": "an atom of Al moves 2.51 Å and an atom of Al moves 2.51 Å", "top, eV": 1.8}, {"from": "B", "to": "A", "in which": "an atom of Ni moves 3.02 Å", "top, eV": 2.74}]}, "notes_on_the_results": {"doubts": ["A host atom's hop limits the path, and atoms can take wrong sites well under its top. Cycles with two host atoms on wrong sites weren't tried, so the barrier is an upper bound.", "The host's atoms are arranged otherwise in the lowest pair than round the lone vacancy. The other methods take r²SCAN's choice for each, which may itself make their binding energies differ."]}, "run_times": ["r²SCAN relaxation of the perfect supercell, in our DFT code (108 atoms): 32 s on 16 vCPUs (AMD EPYC).", "r²SCAN single points at the full cutoff, on the fine mesh with a search for lower electronic states, and on the coarse mesh, in our DFT code, 7 runs (107 to 108 atoms): 1,017 to 2,922 s each on 16 vCPUs (AMD EPYC, Intel Xeon).", "single points in PBEsol, RPBE, optB86b-vdW, in our DFT code, 4 runs (107 to 108 atoms): 82 to 575 s each on 8 vCPUs (AMD EPYC).", "relaxations of a reference crystal or molecule in each functional, in our DFT code, 8 runs (1 to 2 atoms): 6 to 23 s each on 8 vCPUs (AMD EPYC, Intel Xeon).", "a search for forms and paths with the learned potential PET-OMat-S 1.0, which only proposes structures (107 atoms): 512 s on 8 vCPUs (Intel Xeon).", "a stretch of the search for the lowest path, which is many r²SCAN relaxations and elastic bands, in our DFT code (107 atoms): 1,166 s on 16 vCPUs (Intel Xeon).", "a search for single sites' forms with the learned potential PET-OMat-S 1.0, which only proposes structures, 2 runs (107 to 108 atoms): 34 to 409 s each on 4 vCPUs (AMD EPYC, Intel Xeon).", "r²SCAN relaxations of one site, in our DFT code, 2 runs (107 to 108 atoms): 25 to 56 s each on 8 vCPUs (AMD EPYC)."]}